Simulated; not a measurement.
{"formula": "K2Na2ThO4", "space_group": "C2/m", "property": "orbital make-up of the electronic states", "method": {"name": "r²SCAN, with Löwdin's projections of the states", "program": "our DFT code", "known_error": "In our tests on 61 crystals, our DFT code and VASP agreed within 0.05 eV on a centre and 1 point on a share nine times in ten, but another choice of orbitals often changes a share by 10 to 60% of itself, and typically moves a centre by 0.1 eV, or by 0.3 for an early metal's d and 0.7 for a metal's p."}, "notes": ["Our DFT code projects the states on free atoms' orbitals, made orthogonal by Löwdin's method, and our own script averages over energy, so counts and shares are approximate.", "A shell's centre is the mean energy of the middle 80% of its filled states, over all its element's atoms, and its marks are the means around their 10% and 90% points. Its count includes its share of the bonds, so a formally empty shell has one too.", "What a shell has below the lowest energy that is counted, as in the 2s bands of N, O and F, is left out, so its count can be short.", "Energies are from the valence-band top, and states are counted down to −12 eV, or −17 for K 3p. A shell may have gaps between its marks, so its centre is a mean and needn't be a level. Weight in a distant band can pull a mark far out, and the centre too.", "The shares of the highest filled and the lowest empty state are means over any states that are degenerate with them. Those within 0.3 eV can differ, since a flatter band nearby can outweigh that state.", "In reality the 5f states of Th are much changed by spin–orbit coupling and by correlation, which are left out, so their figures are only a rough guide.", "The d shell of Th is wide enough to take in part of the neighbours' states, so its weight in the filled states can be too high.", "The f shell of Th is empty in the free atom, so its count is mixed in from other states, and its weight in the filled states depends much on the projection.", "These states are calculated without spin–orbit coupling, which would split Th 5f and Th 6d.", "The remaining notes are on the crystal's structure and ground state.", "The gap in r²SCAN is typically 20 to 30% too narrow, by our tests.", "With spin–orbit coupling a gap in r²SCAN is usually too narrow, so it needn't be nearer the real one than the gap without."], "caution": "Some of these results are doubtful; see the notes after them.", "structure": {"cell": {"a": 12.641, "b": 3.724, "c": 8.879, "beta": 126.84}, "sites": [["K", "4i", 0.1811, 0, 0.7892], ["Na", "4i", 0.3509, 0, 0.6128], ["Th", "2a", 0, 0, 0], ["O", "4i", 0.2016, 0, 0.2881], ["O", "4i", 0.4376, 0, 0.1013]], "relaxed_in": "r²SCAN", "starting_structure": "a calculated one from the Alexandria database"}, "values": {"filled_shells": {"K 3p": {"electrons_per_atom": 6.0, "centre_eV": -12.75, "lower_mark_eV": -13.1, "upper_mark_eV": -12.6}, "Th 6d": {"electrons_per_atom": 1.5, "centre_eV": -1.9, "lower_mark_eV": -2.4, "upper_mark_eV": -0.9}, "Th 5f": {"electrons_per_atom": 0.7, "centre_eV": -0.87, "lower_mark_eV": -1.7, "upper_mark_eV": -0.1}, "O 2p": {"electrons_per_atom": 5.0, "centre_eV": -1.11, "lower_mark_eV": -2.2, "upper_mark_eV": -0.3}}, "shares_within_0.3_eV_of_the_valence_band_top_percent": {"O 2p": 84, "Th 5f": 5, "the rest": 10}, "shares_within_0.3_eV_of_the_conduction_band_bottom_percent": {"O 2p": 8, "Th 5f": 1, "the rest": 91}, "shares_of_the_highest_filled_state_percent": {"O 2p": 85, "Th 5f": 5, "the rest": 10}, "shares_of_the_lowest_empty_state_percent": {"O 2p": 5, "the rest": 95}}, "ground_state": {"method": "r²SCAN", "program": "our DFT code", "energy_above_hull_meV_per_atom": 11, "magnetic_order": "none"}, "notes_on_the_results": {"notes": ["The highest energy at which K 3p holds most of the states is −12.51 eV, and the next band begins 9.85 eV above that.", "The rest of the states lies in shells that aren't named, such as most elements' outer s, or in no orbital, as between the atoms. At the conduction-band bottom it is so large that the named shells are a poor description. Most metals' empty p shells aren't projected on, so their neighbours' counts and shares take in part of that weight."]}, "run_times": {"this_property": ["Our DFT code, r²SCAN single point with density of states (9 atoms, 7×7×7 k-mesh, 16×16×16 k-mesh for the density of states): 34 s on 16 vCPUs (AMD EPYC)."]}}